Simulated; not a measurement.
{"formula": "CaLaCrTiO6", "space_group": "Pc", "property": "relaxed structure and formation energy", "method": {"name": "r²SCAN+U (U = 1 eV on Cr and 1.4 eV on Ti)", "program": "dft", "known_error": "On oxides and halides with a U in our tests, it missed measured formation enthalpies by 0.03 eV per atom and volumes by 1% on average. Its competing phases and elements may have used any of our builds. Put on one zero, their energies agreed within 0.13 meV per atom in nine of ten, but about one magnetic run in fifty ended in another state."}, "notes": ["A learned potential took the relaxation's first steps, and DFT finished it. No distortion of lower symmetry was looked for, except any that an order of spins or orbitals brings, so the crystal may be unstable against one.", "The hull is built from a list of measured and predicted phases of these elements, in the same method. Most of those were relaxed by a learned potential and then loosely by DFT, which in a few left the potential's cell as it was.", "The energies of the metals with a U, and of O₂, F₂ and Cl₂, each have a shift that is fitted to measured formation enthalpies.", "A label such as O1 counts that element's sites, in the structure's order.", "The formation energy is relative to fcc Ca, double hcp La, Cr's fitted energy, Ti's fitted energy and O₂'s fitted energy.", "Our list of phases has no other structure of this formula, so none was compared.", "The relaxed crystal is itself among the listed phases, one from the Materials Project.", "In our tests on oxides, the gap in r²SCAN with a U missed measured ones by 0.5 eV on average, and was about as often too wide as too narrow.", "r²SCAN+U can choose the wrong magnetic order, or give one to a crystal that really has none."], "values": {"formation_energy_eV_per_atom": -3.325, "energy_above_hull_meV_per_atom": 2, "band_gap_eV": 2.4, "gap_is_direct": false, "least_direct_gap_eV": 2.49, "density_g_per_cm3": 5.4, "volume_Å3_per_atom": 11.53, "magnetic_order": "antiferromagnetic", "kind_of_order_is_decided_in_this_method": true, "net_moment_μB_per_formula_unit": 0.0, "dimensions_of_bonding": 3, "is_polar": true, "nearest_neighbours_Å": {"Ti–O": 1.95, "Cr–O": 1.98, "Ca–O": 2.37, "La–O": 2.4}, "neighbours": {"Ca": "10 O (8 at 2.37 to 2.71 and 2 at 3.07 to 3.11 Å) [2 more O at 3.28 Å]", "La": "10 O at 2.40 to 3.07 Å [2 more O at 3.18 Å]", "Cr": "6 O (3 at 1.98 and 3 at 1.99 Å) [CrO₆ octahedron]", "Ti": "6 O (2 at 1.95 and 4 at 1.96 Å) [TiO₆ octahedron]", "O1 and O3": "1 Ti at 1.95 to 1.96 Å, 1 Cr at 1.98 Å (Ti–O–Cr 159°), 1 La at 2.43 Å and 2 Ca at 2.59 to 2.71 Å", "O2 and O6": "1 Ti at 1.96 Å, 1 Cr at 1.99 Å (Ti–O–Cr 155 to 156°), 1 Ca at 2.40 to 2.41 Å and 2 La at 2.65 to 2.74 Å", "O4": "1 Ti at 1.95 Å, 1 Cr at 1.99 Å (Ti–O–Cr 155°), 1 Ca at 2.37 Å and 2 La at 2.57 and 2.99 Å", "O5": "1 Ti at 1.96 Å, 1 Cr at 1.98 Å (Ti–O–Cr 158°), 1 La at 2.40 Å and 2 Ca at 2.47 and 3.07 Å"}, "shortest_distances_of_other_pairs_Å": {"Ca–Cr": 3.19, "Ca–Ti": 3.19, "La–Cr": 3.23, "La–Ti": 3.23, "Ca–La": 3.77, "Cr–Ti": 3.85}, "lowest_mixture_of_other_formulas": [{"formula": "CaTiO3", "space_group": "Pnma", "share_of_atoms": 0.5, "formation_energy_eV_per_atom": -3.455, "structure_is_from": "the Materials Project"}, {"formula": "LaCrO3", "space_group": "Pnma", "share_of_atoms": 0.5, "formation_energy_eV_per_atom": -3.199, "structure_is_from": "the Materials Project"}], "energy_above_that_mixture_meV_per_atom": 2}, "structure": {"cell": {"a": 5.449, "b": 5.483, "c": 9.446, "beta": 125.23}, "sites": [["Ca", "2a", 0, 0.2113, 0], ["La", "2a", 0.4877, 0.2764, 0.5009], ["Cr", "2a", 0.7414, 0.2509, 0.2499], ["Ti", "2a", 0.2432, 0.25, 0.7515], ["O", "2a", 0.0602, 0.0304, 0.2857], ["O", "2a", 0.4128, 0.4658, 0.2102], ["O", "2a", 0.4869, 0.0322, 0.7157], ["O", "2a", 0.5663, 0.2625, 0.9985], ["O", "2a", 0.9279, 0.2328, 0.502], ["O", "2a", 0.9963, 0.4611, 0.7896]], "relaxed_in": "r²SCAN+U (U = 1 eV on Cr and 1.4 eV on Ti)", "before_relaxation": {"source": "a calculated one from the Materials Project", "space_group": "Pc", "cell": {"a": 5.493, "b": 5.551, "c": 9.527, "beta": 125.18}, "sites": [["Ca", "2a", 0, 0.2087, 0], ["La", "2a", 0.4841, 0.282, 0.5009], ["Cr", "2a", 0.7395, 0.2505, 0.2499], ["Ti", "2a", 0.2416, 0.2492, 0.7517], ["O", "2a", 0.066, 0.0314, 0.2905], ["O", "2a", 0.4072, 0.4669, 0.2074], ["O", "2a", 0.4811, 0.0349, 0.7111], ["O", "2a", 0.5675, 0.2663, 0.9973], ["O", "2a", 0.9188, 0.23, 0.5029], ["O", "2a", 0.997, 0.4602, 0.7914]]}}, "notes_on_the_results": {"notes": ["Through its 10 O, Ca shares faces with 2 La, 2 Cr and 2 Ti, edges with 4 La, 2 Cr and 2 Ti, and corners with 8 Ca. Through its 10 O, La shares faces with 2 Ca, 2 Cr and 2 Ti, edges with 4 Ca, 2 Cr and 2 Ti, and corners with 8 La. Through its 6 O, Cr shares faces with 2 Ca and 2 La, edges with 2 Ca and 2 La, and corners with 6 Ti. Through its 6 O, Ti shares faces with 2 Ca and 2 La, edges with 2 Ca and 2 La, and corners with 6 Cr.", "Occupations of the d shells' natural orbitals, out of 1 for each spin, with U = 1 eV on Cr and 1.4 eV on Ti: Cr, majority 0.98 × 2, 0.97, 0.30 × 2 and minority 0.24 × 2, 0.11, 0.10 × 2; Ti, 0.29 × 2, 0.19, 0.18, 0.17 in both spins.", "The band gap is indirect, from the zone-boundary point k = (0.5, 0.5, 0) to Γ. The least direct gap lies at the zone-boundary point k = (0.5, 0.5, −0.5). Here k is in the reciprocal axes of the conventional cell."]}, "run_times": {"relaxation_and_ground_state": ["The learned potential PET-OMat, first guess at the structure, which DFT may not use (20 atoms): 9 s on 4 vCPUs (Intel Xeon).", "r²SCAN+U single point, 7 runs (20 atoms): from 19 s (36 k-points, light settings) to 32 s (36 k-points, spin-polarised) on 4 vCPUs (AMD EPYC), summing to 3.1 min.", "r²SCAN+U single point, 13 runs (spin-polarised): from 13 s (20 atoms, 36 k-points, light settings) to 61 s (20 atoms, 200 k-points) on 16 vCPUs (AMD EPYC), summing to 6.0 min.", "r²SCAN+U relaxation (20 atoms, 36 k-points, spin-polarised, 5 steps): 21 s on 16 vCPUs (AMD EPYC).", "r²SCAN+U single point with band energies, 4 runs (20 atoms, 200 k-points, spin-polarised): from 60 s (bands at 17 k-points) to 1.7 min (bands at 147 k-points) on 16 vCPUs (AMD EPYC), summing to 4.9 min.", "Together these used 3.2 vCPU-hours."]}}